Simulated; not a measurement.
{"formula": "Cr2VS4", "space_group": "Cm", "property": "dielectric response", "method": {"name": "r²SCAN finite displacements for the vibrations and the Born charges, by forces and Berry phases, and HSE06 perturbation theory for the electronic permittivity, at 0 K, in its magnetic order and averaged over that order's domains", "program": "dft", "known_error": "In our tests of this method on magnetic insulators in which HSE06 gave a value, most of them with a U, the electronic permittivity was typically 5% from the measured one (12 crystals, whose mean errors reached 10%), and the static one typically 7% (15, many measured at room temperature, whose mean errors reached 21%)."}, "notes": ["Perturbation theory here doesn't take r²SCAN with spin, so the electronic permittivity is HSE06's, on the same structure.", "The indices and the reflectance, at normal incidence, hold well below the gap and above the vibrations, and the polarisability is by Clausius and Mossotti's relation. A single permittivity is a mean over directions, and the single index and the reflectance follow from the mean electronic permittivity. The principal indices are listed lowest first, and the birefringence is their spread.", "Tensors have x along a and y in the plane of a and b, and a Born tensor is that of the atom at its site's listed position, with a row for each direction of the field. An element's sites are numbered in the structure's order.", "The listed frequencies are harmonic, at Γ and transverse, with each degenerate set given once. Stability away from Γ wasn't calculated.", "The static permittivity is for a cell that keeps its shape, so it leaves out any part from a piezoelectric strain.", "The remaining notes are on the crystal's structure and ground state.", "r²SCAN can choose the wrong magnetic order, or give one to a crystal that really has none."], "caution": "Some of these results are doubtful; see the notes after them.", "values": {"static_permittivity": 14.9, "electronic_permittivity": 11.1, "ionic_permittivity": 3.75, "refractive_index": 3.33, "principal_refractive_indices": [3.183, 3.305, 3.502], "birefringence": 0.319, "reflectance_below_the_gap": 0.29, "electronic_polarisability_Å3_per_formula_unit": 21.3, "static_permittivity_tensor": [[17.1, 0, 3.3], [0, 13.7, 0], [3.3, 0, 13.8]], "electronic_permittivity_tensor": [[11.3, 0, 1.1], [0, 10.9, 0], [1.1, 0, 11.1]], "born_charges_e": [{"site": "Cr1", "mean": 2.6, "tensor": [[2.79, 0, -0.23], [0, 2.56, 0], [-0.4, 0, 2.46]]}, {"site": "Cr2", "mean": 2.7, "tensor": [[3.75, 0, 1.86], [0, 2.35, 0], [2.22, 0, 2.01]]}, {"site": "V", "mean": 0.16, "tensor": [[0.43, 0, -0.2], [0, 0.03, 0], [-0.54, 0, 0.01]]}, {"site": "S1", "mean": -0.8, "tensor": [[-1.25, 0, -0.12], [0, 0.09, 0], [0.21, 0, -1.23]]}, {"site": "S2", "mean": -1.54, "tensor": [[-1.3, 0, -0.7], [0, -1.2, 0], [-0.48, 0, -2.13]]}, {"site": "S3", "mean": -1.8, "tensor": [[-1.84, 0, -0.76], [0, -2.73, 0], [-0.82, 0, -0.82]]}, {"site": "S4", "mean": -1.33, "tensor": [[-2.58, 0, 0.15], [0, -1.1, 0], [-0.17, 0, -0.31]]}], "infrared_active_frequencies_cm-1": [161, 172, 173, 192, 200, 227, 258, 259, 275, 291, 294, 325, 326, 331, 335, 340, 366, 375], "permittivity_that_each_adds": [0.02, 0.02, 0.0, 0.07, 0.17, 0.92, 0.78, 0.42, 0.02, 0.21, 0.07, 0.12, 0.1, 0.06, 0.18, 0.3, 0.08, 0.21], "other_optical_frequencies_cm-1": [], "highest_polar_longitudinal_frequency_cm-1": 391}, "structure": {"cell": {"a": 12.637, "b": 3.417, "c": 6.069, "beta": 117.85}, "sites": [["Cr", "2a", 0, 0, 0], ["Cr", "2a", 0.2648, 0, 0.2825], ["V", "2a", 0.5204, 0, 0.5614], ["S", "2a", 0.1377, 0, 0.8425], ["S", "2a", 0.3807, 0, 0.7339], ["S", "2a", 0.6302, 0, 0.3092], ["S", "2a", 0.8897, 0, 0.2449]], "relaxed_in": "r²SCAN", "starting_structure": "a calculated one from the Materials Project"}, "ground_state": {"method": "r²SCAN", "program": "dft", "energy_above_hull_meV_per_atom": 45, "magnetic_order": "antiferromagnetic"}, "notes_on_the_results": {"notes": ["Of the 3.75 that the ions add to the mean permittivity, 0.92 comes from the vibration at 227 cm⁻¹ (kinetic energy 70% Cr, 15% S and 15% V), 0.78 from that at 258 cm⁻¹ (67% S and 31% Cr) and 0.42 from that at 259 cm⁻¹ (93% S). The lowest vibration that adds 0.1 or more is at 200 cm⁻¹ (49% Cr, 36% S and 15% V), and adds 0.17. The polar vibrations' mean frequency, weighted by what each adds and taken over inverse squares, is 261 cm⁻¹.", "The lowest optical vibration's kinetic energy is 48% Cr, 32% S and 19% V, and the highest one's 69% S, 17% Cr and 13% V.", "Where the gap without exact exchange is narrow or closed, as it is here, HSE06's electronic permittivity can be far off.", "Whether it has a gap depends on its magnetic state, since it is a metal in at least one other that was tried.", "For comparison, the crystal was relaxed again and calculated wholly in PBEsol, with a U of 2.8 eV on Cr and 2.4 eV on V. Its volume there is 0.6% smaller. Its gap on the k-mesh is then 0.27 eV. That gives a mean electronic permittivity of 21.12 and a static one of 24.1, with the lowest vibration at 155 cm⁻¹. That relaxation, and any run in PBEsol with phonons or Berry phases, count in this record's times, but not in its values.", "The remaining notes are on the crystal's structure and ground state.", "The crystal lies 45 meV per atom above another structure of this formula, one from the Materials Project in space group C2/m.", "In its magnetic order, a distortion strains the crystal by up to 0.4% and shifts atoms by up to 0.07 Å, which is averaged out in the structure that is given.", "Without a U, the gap in r²SCAN of a compound with moments on an open d shell can be several times too narrow."]}, "run_times": {"this_property": ["r²SCAN finite-difference Γ-point phonons with their ground state (14 atoms, 180 k-points, spin-polarised): 37 min on 16 vCPUs (Intel Xeon).", "r²SCAN single point with Berry-phase polarisation, 43 runs (14 atoms, 6×6×6 k-mesh, spin-polarised): 22 s to 2.4 min each on 16 vCPUs, summing to 44 min.", "HSE06 single point (14 atoms, 48 k-points, spin-polarised): 84 s on 16 vCPUs (Intel Xeon).", "HSE06 DFPT permittivity and Born charges with their ground state (14 atoms, 48 k-points, further k-points of its own for the field's response, spin-polarised): 10 min on 32 vCPUs (Intel Xeon).", "PBEsol+U single point, 14 runs (14 atoms, spin-polarised): from 9 s (3×3×3 k-mesh, light settings) to 60 s (48 k-points) on 4 vCPUs, summing to 7.0 min.", "PBEsol+U single point, 2 runs (14 atoms, spin-polarised): 18 s (192 k-points) and 18 s (180 k-points) on 16 vCPUs (AMD EPYC).", "PBEsol+U search for the lowest filling of the orbitals, 2 runs (14 atoms, 18 k-points, spin-polarised, light settings): 9 to 28 s each on 4 vCPUs.", "PBEsol+U relaxation (14 atoms, 100 k-points, spin-polarised, 6 steps): 39 s on 16 vCPUs (AMD EPYC).", "PBEsol+U single point with band energies, 3 runs (14 atoms, 180 k-points, spin-polarised): from 17 s (bands at 15 k-points) to 53 s (bands at 261 k-points) on 16 vCPUs, summing to 95 s.", "PBEsol+U DFPT Γ-point phonons, permittivity and Born charges with their ground state (14 atoms, 180 k-points, 630-point k-mesh for the density and further k-points of its own for the field's response, spin-polarised): 7.0 min on 32 vCPUs (Intel Xeon).", "Together these used 33 vCPU-hours."]}}